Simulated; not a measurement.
{"series": "Guests making the same hops into vacancies of amorphous Ti₄₂Si₈N₅₀: hop 3, between sites of Ti", "what_changes": "the guest", "about": "These values are gathered from the members' own records, and the series may have further members that aren't given here. A pair of members is compared in the methods that have both. The methods disagree on it if two put it in opposite orders, each by more than any stated margin, and it's otherwise too close to tell if one is within that margin. Signs are counted likewise. A percentage is null where the mean size is within the margin. Agreement between methods doesn't show that they're right.", "quantities": [{"quantity": "the energy of putting the guest on that site, against both elements, in eV", "methods_and_checks": ["Plane-wave PAW DFT, on paths that a learned potential proposed, in cells of 100 to 120 atoms that learned potentials quenched. The other methods are single points on them, and PBEsol's and RPBE's are scaled to their own volumes. This sort of host hasn't been checked. In metallic glasses, changes between guests in the main method's mean activation over the host's own atom missed those in measured activation energies of diffusion by 105% of their size. Sites differ, and one guest's barriers in one host scatter by a median 60% of their mean."], "members": [{"member": "Li", "r²SCAN": 1.62, "PBEsol": 1.9, "RPBE": 1.42}, {"member": "Be", "r²SCAN": 1.8, "PBEsol": 2.0, "RPBE": 1.59}, {"member": "B", "r²SCAN": 2.96, "PBEsol": 2.91, "RPBE": 2.54}, {"member": "Na", "r²SCAN": 2.37, "PBEsol": 2.67, "RPBE": 2.34}, {"member": "Mg", "r²SCAN": 1.48, "PBEsol": 1.71, "RPBE": 1.46}, {"member": "Al", "r²SCAN": 1.45, "PBEsol": 1.55, "RPBE": 1.42}, {"member": "Si", "r²SCAN": 2.77, "PBEsol": 2.57, "RPBE": 2.58}, {"member": "P", "r²SCAN": 4.04, "PBEsol": 3.74, "RPBE": 3.68}, {"member": "K", "r²SCAN": 3.64, "PBEsol": 3.68, "RPBE": 3.69}, {"member": "V", "r²SCAN": 1.33, "PBEsol": 1.5, "RPBE": 1.4}, {"member": "Cr"}, {"member": "Mn"}, {"member": "Fe"}, {"member": "Co"}, {"member": "Ni"}, {"member": "Cu", "r²SCAN": 3.66, "PBEsol": 3.77, "RPBE": 3.41}, {"member": "Zn", "r²SCAN": 3.48, "PBEsol": 3.65, "RPBE": 3.35}, {"member": "Ga", "r²SCAN": 3.65, "PBEsol": 3.64, "RPBE": 3.5}, {"member": "Ge", "r²SCAN": 4.65, "PBEsol": 4.35, "RPBE": 4.23}, {"member": "Y", "r²SCAN": -0.14, "PBEsol": -0.19, "RPBE": 0.0}, {"member": "Zr", "r²SCAN": -0.18, "PBEsol": -0.25, "RPBE": -0.07}, {"member": "Nb", "r²SCAN": 1.34, "PBEsol": 1.1, "RPBE": 1.22}, {"member": "Mo", "r²SCAN": 2.82, "PBEsol": 2.52, "RPBE": 2.54}, {"member": "Ru", "r²SCAN": 3.94, "PBEsol": 3.84, "RPBE": 3.73}, {"member": "Rh", "PBEsol": 4.29, "RPBE": 4.1}, {"member": "Pd", "note": "With no vacancy beside it, the guest slid 1.2 Å off the site.", "r²SCAN": 3.86, "PBEsol": 3.99, "RPBE": 3.65}, {"member": "Ag", "r²SCAN": 4.58, "PBEsol": 4.64, "RPBE": 4.36}, {"member": "In", "r²SCAN": 4.51, "PBEsol": 4.53, "RPBE": 4.51}, {"member": "Sn", "r²SCAN": 5.33, "PBEsol": 5.12, "RPBE": 5.13}, {"member": "Sb", "r²SCAN": 5.71, "PBEsol": 5.18, "RPBE": 5.25}, {"member": "Hf", "r²SCAN": -0.23, "PBEsol": -0.26, "RPBE": -0.08}, {"member": "Ta", "r²SCAN": 1.14, "PBEsol": 0.92, "RPBE": 1.03}, {"member": "W", "r²SCAN": 3.12, "PBEsol": 2.67, "RPBE": 2.77}, {"member": "Re", "r²SCAN": 3.87, "PBEsol": 3.57, "RPBE": 3.58}, {"member": "Pt", "note": "With no vacancy beside it, the guest slid 1.1 Å off the site.", "PBEsol": 4.5, "RPBE": 4.08}, {"member": "Au", "note": "With no vacancy beside it, the guest slid 1.2 Å off the site.", "r²SCAN": 5.1, "PBEsol": 5.04, "RPBE": 4.8}, {"member": "Bi", "r²SCAN": 6.05, "PBEsol": 5.46, "RPBE": 5.55}]}, {"quantity": "the guest's binding to the vacancy, positive where they attract, in eV", "methods_and_checks": ["Plane-wave PAW DFT, on paths that a learned potential proposed, in cells of 100 to 120 atoms that learned potentials quenched. The other methods are single points on them, and PBEsol's and RPBE's are scaled to their own volumes. This sort of host hasn't been checked. In metallic glasses, changes between guests in the main method's mean activation over the host's own atom missed those in measured activation energies of diffusion by 105% of their size. Sites differ, and one guest's barriers in one host scatter by a median 60% of their mean."], "members": [{"member": "Li", "note": "The guest's places with and without the vacancy are 1.5 Å apart, so the difference between two sites might count as binding."}, {"member": "Be", "note": "The guest's places with and without the vacancy are 1.6 Å apart, so the difference between two sites might count as binding."}, {"member": "B", "r²SCAN": 0.49, "PBEsol": 0.48}, {"member": "Na", "note": "Its record lists a doubt.", "r²SCAN": -0.12, "PBEsol": -0.04, "RPBE": 0.05}, {"member": "Mg", "note": "The pair falls from its start with hardly any barrier, so that is no resting place."}, {"member": "Al", "r²SCAN": 0.0, "PBEsol": 0.01, "RPBE": -0.01}, {"member": "Si", "note": "The guest's places with and without the vacancy are 1.4 Å apart, so the difference between two sites might count as binding."}, {"member": "P", "note": "The guest's places with and without the vacancy are 1.4 Å apart, so the difference between two sites might count as binding."}, {"member": "K", "note": "The guest's places with and without the vacancy are 2.1 Å apart, so the difference between two sites would count as binding."}, {"member": "V", "r²SCAN": 0.0, "PBEsol": 0.26, "RPBE": 0.23}, {"member": "Cr"}, {"member": "Mn"}, {"member": "Fe"}, {"member": "Co"}, {"member": "Ni"}, {"member": "Cu", "note": "The guest's places with and without the vacancy are 1.2 Å apart, so the difference between two sites might count as binding."}, {"member": "Zn", "note": "The guest's places with and without the vacancy are 1.4 Å apart, so the difference between two sites might count as binding."}, {"member": "Ga", "note": "The guest's places with and without the vacancy are 1.5 Å apart, so the difference between two sites might count as binding."}, {"member": "Ge", "note": "The guest's places with and without the vacancy are 1.6 Å apart, so the difference between two sites might count as binding."}, {"member": "Y", "note": "Its record lists a doubt.", "RPBE": -0.01}, {"member": "Zr", "r²SCAN": -0.23, "PBEsol": -0.24}, {"member": "Nb", "r²SCAN": 0.16, "PBEsol": 0.07, "RPBE": 0.19}, {"member": "Mo", "r²SCAN": -0.09, "PBEsol": -0.01, "RPBE": 0.0}, {"member": "Ru", "note": "The guest's places with and without the vacancy are 1.4 Å apart, so the difference between two sites might count as binding."}, {"member": "Rh", "note": "Its record lists a doubt.", "PBEsol": -0.14}, {"member": "Pd", "note": "The guest's places with and without the vacancy are 1.9 Å apart, so the difference between two sites would count as binding."}, {"member": "Ag", "note": "The guest's places with and without the vacancy are 1.4 Å apart, so the difference between two sites might count as binding."}, {"member": "In", "note": "The guest's places with and without the vacancy are 1.7 Å apart, so the difference between two sites might count as binding."}, {"member": "Sn", "note": "Its record lists a doubt.", "r²SCAN": 1.04, "PBEsol": 1.04, "RPBE": 1.08}, {"member": "Sb", "note": "Its record lists a doubt.", "r²SCAN": 0.7, "PBEsol": 0.52, "RPBE": 0.46}, {"member": "Hf", "r²SCAN": -0.17, "PBEsol": -0.18, "RPBE": -0.09}, {"member": "Ta", "PBEsol": 0.08, "RPBE": 0.16}, {"member": "W", "r²SCAN": 0.21, "PBEsol": 0.19, "RPBE": 0.24}, {"member": "Re", "note": "The guest's places with and without the vacancy are 1.8 Å apart, so the difference between two sites would count as binding."}, {"member": "Pt", "note": "The pair falls from its start with hardly any barrier, so that is no resting place."}, {"member": "Au", "note": "The guest's places with and without the vacancy are 1.6 Å apart, so the difference between two sites might count as binding."}, {"member": "Bi", "note": "Its record lists a doubt.", "r²SCAN": 0.54, "PBEsol": 0.54, "RPBE": 0.51}]}, {"quantity": "the hop's barrier, in eV", "methods_and_checks": ["Plane-wave PAW DFT, on paths that a learned potential proposed, in cells of 100 to 120 atoms that learned potentials quenched. The other methods are single points on them, and PBEsol's and RPBE's are scaled to their own volumes. This sort of host hasn't been checked. In metallic glasses, changes between guests in the main method's mean activation over the host's own atom missed those in measured activation energies of diffusion by 105% of their size. Sites differ, and one guest's barriers in one host scatter by a median 60% of their mean."], "members": [{"member": "Li", "note": "Its record lists a doubt.", "r²SCAN": 0.07, "PBEsol": 0.05}, {"member": "Be", "note": "Its record lists a doubt.", "r²SCAN": 0.34, "PBEsol": 0.35, "RPBE": 0.32}, {"member": "B", "PBEsol": 0.7, "RPBE": 0.59}, {"member": "Na", "note": "The guest hardly rests at its start, as its path rises by under 0.05 eV, on the band or in the single points."}, {"member": "Mg", "note": "The guest hardly rests at its start, as its path rises by under 0.05 eV, on the band or in the single points."}, {"member": "Al", "r²SCAN": 0.24, "PBEsol": 0.28, "RPBE": 0.19}, {"member": "Si", "note": "Its record lists a doubt.", "r²SCAN": 1.08, "PBEsol": 1.05, "RPBE": 1.03}, {"member": "P", "note": "Its record lists a doubt.", "r²SCAN": 1.31, "PBEsol": 1.18, "RPBE": 1.17}, {"member": "K", "note": "From both sites the guest relaxed to within 1 Å of one place, so it makes no hop between them."}, {"member": "Ti", "r²SCAN": 0.87, "PBEsol": 0.89, "RPBE": 0.82}, {"member": "V", "r²SCAN": 0.99, "PBEsol": 1.34, "RPBE": 1.13}, {"member": "Cr"}, {"member": "Mn"}, {"member": "Fe"}, {"member": "Co"}, {"member": "Ni"}, {"member": "Cu", "note": "Its record lists a doubt.", "r²SCAN": 0.31, "RPBE": 0.23}, {"member": "Zn", "note": "Its record lists a doubt.", "r²SCAN": 0.09}, {"member": "Ga", "note": "Its record lists a doubt.", "r²SCAN": 0.16, "PBEsol": 0.14, "RPBE": 0.09}, {"member": "Ge", "note": "Its record lists a doubt.", "r²SCAN": 0.53, "PBEsol": 0.44, "RPBE": 0.4}, {"member": "Y", "note": "Its record lists a doubt.", "r²SCAN": 0.1, "PBEsol": 0.02}, {"member": "Zr", "r²SCAN": 0.48, "PBEsol": 0.51, "RPBE": 0.51}, {"member": "Nb", "r²SCAN": 0.95, "PBEsol": 0.97, "RPBE": 0.98}, {"member": "Mo", "r²SCAN": 1.2, "PBEsol": 1.28, "RPBE": 1.16}, {"member": "Ru", "note": "Its record lists a doubt.", "r²SCAN": 0.86, "PBEsol": 0.65, "RPBE": 0.64}, {"member": "Rh", "note": "Its record lists a doubt.", "PBEsol": 0.1, "RPBE": 0.18}, {"member": "Pd", "note": "Its record lists a doubt.", "r²SCAN": 0.08, "RPBE": 0.05}, {"member": "Ag", "note": "Its record lists a doubt.", "r²SCAN": 0.25, "PBEsol": 0.23, "RPBE": 0.18}, {"member": "In", "note": "The guest hardly rests at its start, as its path rises by under 0.05 eV, on the band or in the single points."}, {"member": "Sn", "note": "Its record lists a doubt.", "r²SCAN": 0.13, "PBEsol": 0.07, "RPBE": 0.17}, {"member": "Sb", "note": "Its record lists a doubt.", "r²SCAN": 0.34, "PBEsol": 0.24, "RPBE": 0.24}, {"member": "Hf", "PBEsol": 0.68, "RPBE": 0.62}, {"member": "Ta", "r²SCAN": 1.01, "PBEsol": 1.02, "RPBE": 1.03}, {"member": "W", "r²SCAN": 1.37, "PBEsol": 1.34, "RPBE": 1.36}, {"member": "Re", "note": "Its record lists a doubt.", "r²SCAN": 1.13, "PBEsol": 1.03, "RPBE": 1.2}, {"member": "Pt", "note": "The guest hardly rests at its start, as its path rises by under 0.05 eV, on the band or in the single points."}, {"member": "Au", "note": "Its record lists a doubt.", "r²SCAN": 0.54, "RPBE": 0.42}, {"member": "Bi", "note": "Its record lists a doubt.", "RPBE": 0.05}]}, {"quantity": "the energy of forming the vacancy beside the guest and making the hop, over that for the host's own atom, in eV", "methods_and_checks": ["Plane-wave PAW DFT, on paths that a learned potential proposed, in cells of 100 to 120 atoms that learned potentials quenched. The other methods are single points on them, and PBEsol's and RPBE's are scaled to their own volumes. This sort of host hasn't been checked. In metallic glasses, changes between guests in the main method's mean activation over the host's own atom missed those in measured activation energies of diffusion by 105% of their size. Sites differ, and one guest's barriers in one host scatter by a median 60% of their mean."], "members": [{"member": "Li", "note": "The guest's places with and without the vacancy are 1.5 Å apart, so the difference between two sites might count as binding."}, {"member": "Be", "note": "The guest's places with and without the vacancy are 1.6 Å apart, so the difference between two sites might count as binding."}, {"member": "B", "r²SCAN": -0.73, "PBEsol": -0.67, "RPBE": -0.64}, {"member": "Na", "note": "The guest hardly rests at its start, as its path rises by under 0.05 eV, on the band or in the single points."}, {"member": "Mg", "note": "The guest hardly rests at its start, as its path rises by under 0.05 eV, on the band or in the single points."}, {"member": "Al", "r²SCAN": -0.62, "PBEsol": -0.62, "RPBE": -0.62}, {"member": "Si", "note": "The guest's places with and without the vacancy are 1.4 Å apart, so the difference between two sites might count as binding."}, {"member": "P", "note": "The guest's places with and without the vacancy are 1.4 Å apart, so the difference between two sites might count as binding."}, {"member": "K", "note": "From both sites the guest relaxed to within 1 Å of one place, so it makes no hop between them."}, {"member": "V", "r²SCAN": 0.12, "PBEsol": 0.19, "RPBE": 0.08}, {"member": "Cr"}, {"member": "Mn"}, {"member": "Fe"}, {"member": "Co"}, {"member": "Ni"}, {"member": "Cu", "note": "The guest's places with and without the vacancy are 1.2 Å apart, so the difference between two sites might count as binding."}, {"member": "Zn", "note": "The guest's places with and without the vacancy are 1.4 Å apart, so the difference between two sites might count as binding."}, {"member": "Ga", "note": "The guest's places with and without the vacancy are 1.5 Å apart, so the difference between two sites might count as binding."}, {"member": "Ge", "note": "The guest's places with and without the vacancy are 1.6 Å apart, so the difference between two sites might count as binding."}, {"member": "Y", "note": "Its record lists a doubt.", "r²SCAN": -0.66, "PBEsol": -0.76, "RPBE": -0.7}, {"member": "Zr", "r²SCAN": -0.16, "PBEsol": -0.14, "RPBE": -0.21}, {"member": "Nb", "r²SCAN": -0.07, "PBEsol": 0.01}, {"member": "Mo", "r²SCAN": 0.43, "PBEsol": 0.4, "RPBE": 0.33}, {"member": "Ru", "note": "The guest's places with and without the vacancy are 1.4 Å apart, so the difference between two sites might count as binding."}, {"member": "Rh", "note": "Its record lists a doubt.", "PBEsol": -0.66, "RPBE": -0.7}, {"member": "Pd", "note": "The guest's places with and without the vacancy are 1.9 Å apart, so the difference between two sites would count as binding."}, {"member": "Ag", "note": "The guest's places with and without the vacancy are 1.4 Å apart, so the difference between two sites might count as binding."}, {"member": "In", "note": "The guest hardly rests at its start, as its path rises by under 0.05 eV, on the band or in the single points."}, {"member": "Sn", "note": "Its record lists a doubt.", "r²SCAN": -1.78, "PBEsol": -1.85, "RPBE": -1.73}, {"member": "Sb", "note": "Its record lists a doubt.", "r²SCAN": -1.22, "PBEsol": -1.18, "RPBE": -1.04}, {"member": "Hf", "r²SCAN": -0.07}, {"member": "Ta", "r²SCAN": -0.01, "PBEsol": 0.05, "RPBE": 0.05}, {"member": "W", "r²SCAN": 0.29, "PBEsol": 0.26, "RPBE": 0.29}, {"member": "Re", "note": "The guest's places with and without the vacancy are 1.8 Å apart, so the difference between two sites would count as binding."}, {"member": "Pt", "note": "The guest hardly rests at its start, as its path rises by under 0.05 eV, on the band or in the single points."}, {"member": "Au", "note": "The guest's places with and without the vacancy are 1.6 Å apart, so the difference between two sites might count as binding."}, {"member": "Bi", "note": "Its record lists a doubt.", "r²SCAN": -1.35, "PBEsol": -1.58, "RPBE": -1.28}]}]}